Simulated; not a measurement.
{"formula": "Nb6Cr5Mn", "space_group": "Immm", "property": "magnetic ground state among collinear orders", "method": {"name": "r²SCAN", "program": "dft", "known_error": "On metals of V to Ni other than oxides and halides in our tests, it told rightly whether a magnet has a net moment or is an antiferromagnet in 82 of 96, made strong magnets' net moments 14% too large on average, and gave moments to 13 of 22 that have no magnetic order. Its competing phases and elements may have used any of our builds. Put on one zero, their energies agreed within 0.13 meV per atom in nine of ten, but about one magnetic run in fifty ended in another state."}, "notes": ["The moments are spins alone, and a site's is that within a sphere whose radius is about 0.4 of its atom's shortest bond.", "A label such as Nb1 counts that element's sites, in the structure's order.", "Moments that are too large can reverse the polarisation's sign, as they do in iron.", "r²SCAN puts the magnetic metals Cr, Fe and Co too low in energy beside many of their compounds, so one that has been made can seem unstable, most of all where that element is among its competing phases.", "In our tests r²SCAN made most magnetic metals' net moments too large, a few by over half. A weak moment can be several times too large, and even a large one may not be real."], "caution": "Some of these results are doubtful; see the notes after them.", "values": {"magnetic_order": "ferromagnetic", "kind_of_order_is_decided_in_this_method": true, "net_moment_μB_per_formula_unit": 3.66, "magnetisation_T": 0.24, "site_moments_μB": {"Nb1": -0.35, "Nb2": -0.36, "Cr1": 1.09, "Cr2": 1.16, "Cr3": 1.12, "Mn": 0.7}, "spin_polarisation_at_fermi_level_percent": -60, "list_of_orders": [{"order": "parallel spins", "energy_meV_per_magnetic_atom": 0}, {"order": "spins opposed in half of the Cr2–Cr3 pairs at 3.09 Å (0.6 to 1.0 μB on Cr)", "energy_meV_per_magnetic_atom": 16.6}, {"order": "spins opposed in 1/4 of the Cr2–Cr3 pairs at 3.09 Å (0.5 to 0.9 μB on only 4/5 of the Cr and no moment on Mn)", "energy_meV_per_magnetic_atom": 26}, {"order": "no moments", "energy_meV_per_magnetic_atom": 34}]}, "structure": {"cell": {"a": 4.378, "b": 6.194, "c": 13.115}, "sites": [["Nb", "4g", 0, 0.2517, 0], ["Nb", "8l", 0, 0.2491, 0.3342], ["Cr", "2b", 0, 0.5, 0.5], ["Cr", "4i", 0, 0, 0.1664], ["Cr", "4j", 0.5, 0, 0.3329], ["Mn", "2c", 0.5, 0.5, 0]], "relaxed_in": "r²SCAN", "starting_structure": "a guess, made by putting other elements into a known structure and scaling its cell"}, "ground_state": {"method": "r²SCAN", "program": "dft", "energy_above_hull_meV_per_atom": 147}, "notes_on_the_results": {"notes": ["By their coarse meshes of k-points, the list's energies can be several meV off.", "The polarisation is averaged over about 0.1 eV, and is negative since it favours the minority spin.", "The opposed moments on Nb are too small to count in the order's name, and over 0.5 μB they would make it ferrimagnetic.", "This is the lowest state found from 38 collinear starts. The list's distances and energies, per Cr or Mn atom, are from rougher runs with fewer k-points, on the structure relaxed from parallel spins. With the two compared states relaxed and with the full k-points, the best other state lies 13.2 meV per Cr or Mn atom higher."]}}